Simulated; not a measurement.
{"formula": "BaSrPt8B2", "space_group": "P6/mmm", "property": "Bader charges", "method": {"name": "r²SCAN, with Bader's analysis of the density", "program": "our DFT code", "known_error": "In our tests on over 100 crystals, our DFT code's and VASP's mean charges of an element differed by 0.01 e in the median, and by about 0.3 e at most, in perchlorates, where our DFT code's match a calculation with all the electrons."}, "notes": ["A Bader charge is not an oxidation state: in a salt it's usually smaller, and in an alloy it also counts how the atoms share the space.", "Our own script averages the atoms' charges, and gives any maximum of the density on a bond between two like atoms of a non-metal or metalloid to those atoms.", "Electrons between the atoms, as in an electride, count as an atom's unless the density has a maximum there.", "The values leave out spin–orbit coupling."], "structure": {"cell": {"a": 5.604, "c": 7.502}, "sites": [["Ba", "1a", 0, 0, 0], ["Sr", "1b", 0, 0, 0.5], ["Pt", "2c", "1/3", "2/3", 0], ["Pt", "6i", 0.5, 0, 0.3035], ["B", "2d", "1/3", "2/3", 0.5]], "relaxed_in": "r²SCAN", "starting_structure": "a calculated one from the Open Quantum Materials Database"}, "values": {"mean_charges_e": {"Ba": 1.33, "Sr": 1.43, "Pt": -0.43, "B": 0.33}, "mean_basin_volumes_Å3": {"Ba": 22.7, "Sr": 15.9, "Pt": 19.1, "B": 6.3}}, "ground_state": {"method": "r²SCAN", "program": "our DFT code", "energy_above_hull_meV_per_atom": 0, "magnetic_order": "none"}, "run_times": {"this_property": ["Our DFT code, r²SCAN single point with Bader charges (12 atoms, 567 k-points): 43 s on 4 vCPUs (AMD EPYC)."]}}